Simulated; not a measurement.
{"formula": "Sr2MgMoO6", "space_group": "I4/m", "property": "phonon spectrum", "method": {"name": "harmonic phonons by finite displacements in r²SCAN", "program": "The DFT code for the forces and phonopy 4.13 for the interpolation, with our own scripts for the force constants and sums", "known_error": "In our tests of r²SCAN on insulators without moments, the highest optical frequency at Γ, without any longitudinal shift, was typically 1.3% from the measured one (91 crystals) and the entropy at 298 K 1.2% (62), with nine in ten within about 6 and 4%, but one soft polar mode was 30% too low."}, "notes": ["The force constants are from frozen waves at 4 distinct wavevectors, on a superlattice that is at least 11 Å across.", "The LO–TO splitting is from Born charges and ε∞ found by perturbation theory with r²SCAN.", "The sums over the modes are given whether or not the crystal survives to each temperature, and leave out anharmonicity and thermal expansion.", "An instability between the calculated wavevectors could be missed, as could a weak one to a uniform strain.", "The Debye temperature is that of a Debye spectrum with the same mean frequency, and can lie far from the usual one, which rests on the sound waves.", "A negative frequency is an imaginary one.", "Wavevectors q are in the reciprocal axes of the conventional cell.", "The remaining notes are on the crystal's structure and ground state.", "A measured crystal that otherwise matches it is reported with a distortion to a lower symmetry, which the calculated one lacks.", "The gap in r²SCAN is typically 20 to 30% too narrow, by our tests."], "caution": "Some of these results are doubtful; see the notes after them.", "values": {"has_imaginary_modes": false, "highest_frequency_cm-1": 824, "optical_frequencies_at_gamma_cm-1": [33, 33, 136, 136, 137, 137, 143, 160, 162, 242, 242, 263, 308, 308, 310, 380, 385, 385, 450, 450, 450, 561, 567, 626, 626, 628, 823], "frequencies_at_zone_boundary_cm-1": {"q = (1/2, 1/2, 0)": [35, 89, 96, 99, 105, 135, 144, 160, 162, 179, 251, 255, 257, 260, 280, 310, 315, 322, 393, 395, 431, 433, 474, 477, 572, 623, 626, 655, 727, 804], "q = (1/2, 0, 1/2)": [76, 92, 99, 100, 116, 118, 154, 164, 167, 176, 206, 208, 214, 278, 301, 341, 348, 356, 364, 380, 421, 424, 457, 493, 552, 559, 627, 630, 779, 816], "q = (0, 0, 1)": [86, 86, 99, 99, 101, 112, 150, 150, 180, 202, 237, 237, 252, 252, 290, 309, 320, 320, 394, 394, 429, 429, 474, 479, 580, 622, 622, 651, 729, 803]}, "dispersion_cm-1": {"(ζ, 0, 0)": {"ζ = 0": [0, 0, 0, 33, 33, 136, 137, 137, 143, 160, 162, 173, 242, 246, 263, 308, 310, 380, 381, 385, 449, 450, 450, 467, 561, 567, 626, 628, 768, 823], "ζ = 1/2*": [77, 82, 99, 111, 112, 124, 148, 162, 166, 180, 183, 211, 236, 287, 288, 328, 345, 354, 373, 380, 417, 427, 477, 480, 557, 575, 626, 629, 772, 811], "ζ = 1": [86, 86, 99, 99, 101, 112, 150, 150, 180, 202, 237, 237, 252, 252, 290, 309, 320, 320, 394, 394, 429, 429, 474, 479, 580, 622, 622, 651, 729, 803]}, "(ζ, ζ, 0)": {"ζ = 0": [0, 0, 0, 33, 33, 136, 137, 137, 143, 160, 162, 173, 242, 246, 263, 308, 310, 380, 381, 385, 449, 450, 450, 467, 561, 567, 626, 628, 768, 823], "ζ = 1/4*": [-22, 74, 88, 114, 117, 124, 127, 142, 152, 167, 180, 212, 262, 265, 275, 317, 319, 335, 380, 383, 445, 446, 463, 472, 566, 593, 624, 624, 758, 818], "ζ = 1/2": [35, 89, 96, 99, 105, 135, 144, 160, 162, 179, 251, 255, 257, 260, 280, 310, 315, 322, 393, 395, 431, 433, 474, 477, 572, 623, 626, 655, 727, 804]}, "(0, 0, ζ)": {"ζ = 0": [0, 0, 0, 33, 33, 136, 136, 137, 137, 143, 160, 187, 242, 242, 263, 308, 308, 380, 385, 385, 449, 450, 450, 478, 561, 567, 626, 626, 765, 823], "ζ = 1/2*": [70, 70, 106, 109, 109, 123, 144, 144, 155, 155, 171, 211, 256, 256, 277, 317, 317, 326, 386, 386, 441, 441, 463, 476, 574, 597, 624, 624, 749, 821], "ζ = 1": [86, 86, 99, 99, 101, 112, 150, 150, 180, 202, 237, 237, 252, 252, 290, 309, 320, 320, 394, 394, 429, 429, 474, 479, 580, 622, 622, 651, 729, 803]}}, "density_of_states": {"bin_width_cm-1": 50, "percent_of_modes": [1, 10, 12, 12, 7, 7, 8, 9, 7, 7, 0, 6, 8, 0, 1, 3, 3]}, "mean_frequency_cm-1": 333, "mean_frequency_by_element_cm-1": {"Sr": 124, "Mg": 347, "Mo": 274, "O": 411}, "debye_temperature_of_the_mean_frequency_K": 640, "widest_gap_cm-1": 72, "branch_groups": [{"branches": 15, "range_cm-1": [0, 301], "kinetic_energy_percent": {"O": 46, "Sr": 39, "Mo": 12}}, {"branches": 9, "range_cm-1": [308, 493], "kinetic_energy_percent": {"O": 61, "Mg": 29}}, {"branches": 4, "range_cm-1": [552, 655], "kinetic_energy_percent": {"O": 94}}, {"branches": 1, "range_cm-1": [727, 779], "kinetic_energy_percent": {"O": 90}}, {"branches": 1, "range_cm-1": [802, 824], "kinetic_energy_percent": {"O": 99}}], "zero_point_energy_meV_per_atom": 62.0, "vibrational_free_energy_meV_per_atom": {"50 K": 62, "100 K": 60, "200 K": 49, "298 K": 31, "600 K": -63, "1000 K": -243}, "vibrational_entropy_J_per_K_mol_atoms": {"50 K": 1.6, "100 K": 5.9, "200 K": 14.5, "298 K": 21.6, "600 K": 36.8, "1000 K": 49.0}, "isochoric_heat_capacity_J_per_K_mol_atoms": {"50 K": 3.7, "100 K": 9.0, "200 K": 16.0, "298 K": 19.6, "600 K": 23.3, "1000 K": 24.3}, "isochoric_specific_heat_at_298_K_J_per_g_K": 0.501, "mean_on_site_force_constant_N_per_m": {"Sr": 98, "Mg": 183, "Mo": 585, "O": 199}, "rms_displacement_along_one_axis_at_298_K_Å": null, "rms_displacement_along_one_axis_at_0_K_Å": null, "rms_displacement_by_axis_at_298_K_Å": null}, "structure": {"cell": {"a": 5.559, "c": 7.96}, "sites": [["Sr", "4d", 0, 0.5, 0.25], ["Mg", "2a", 0, 0, 0], ["Mo", "2b", 0, 0, 0.5], ["O", "4e", 0, 0, 0.259], ["O", "8h", 0.2239, 0.2946, 0]], "relaxed_in": "r²SCAN", "starting_structure": "a calculated one from the Materials Project"}, "ground_state": {"method": "r²SCAN", "program": "dft", "energy_above_hull_meV_per_atom": 0, "magnetic_order": "none"}, "notes_on_the_results": {"notes": ["No mode is imaginary at the wavevectors that were calculated. Between them the interpolation dips to 26i cm⁻¹ in a few modes, which is probably its own error. Calculated directly at q = (1/5, 1/5, 0), where it gave 26i, the lowest mode is 23 cm⁻¹.", "The optical frequencies at Γ are without the shift of the longitudinal modes, which takes none above the highest.", "The zone's boundary is listed only where a wave doubles the cell. The softest mode there has 75% of its kinetic energy on O and 25% on Sr. O moves furthest.", "The displacements are unsettled and may be far off, and the sums at 50 to 200 K are less sure than the rest, since they rest on the longest waves, which the interpolation makes too soft.", "The dispersion's lines are in the reciprocal axes of the conventional cell, and run from Γ up to the wave that doubles the primitive cell. A point with * is interpolated, which is least sure for the lowest branches, and can make a real mode imaginary. At ζ = 0 the longitudinal modes have their shift for that direction. Here the interpolation may well make the lowest modes too soft."]}, "run_times": {"this_property": ["r²SCAN single point, 14 runs (10 atoms): from 10 s (128 k-points) to 27 s (160 k-points) on 4 vCPUs (AMD EPYC), summing to 3.9 min.", "r²SCAN single point, 43 runs: from 9 s (20 atoms, 64 k-points) to 41 s (50 atoms, 32 k-points) on 16 vCPUs (AMD EPYC), summing to 11 min.", "r²SCAN DFPT permittivity and Born charges with their ground state (10 atoms, 5×5×5 k-mesh, further k-points of its own for the field's response): 8 s on 16 vCPUs (AMD EPYC).", "phonopy, phonon spectrum and thermal properties from given force constants (10 atoms): 5 s on 4 vCPUs (AMD EPYC).", "phonopy, phonon density of states from given force constants (10 atoms): 3 s on 4 vCPUs (AMD EPYC).", "phonopy, phonon dispersion from given force constants (10 atoms): 1 s on 4 vCPUs (AMD EPYC).", "Together these used 3.3 vCPU-hours."]}}